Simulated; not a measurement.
{"formula": "InMo3Se3", "space_group": "P6_3/m", "property": "vacancy", "of": {"defect": "Se vacancy", "ends_as": "In on Se's site beside a vacancy of In", "charge": 0}, "method": {"name": "r²SCAN+rVV10 supercell, relaxed in a fixed cell", "program": "dft", "known_error": "In 25 pure metals the vacancy's energy was 0.3 eV from the measured one on average and up to 1.1 eV off; no alloy or metallic compound was checked, and of magnetic compounds only two oxides, whose O vacancies were 0.3 and 0.9 eV too high."}, "notes": ["It is in a supercell of 70 atoms that repeats every 10.0 Å.", "In the compound the chemical potential of Se is at most its element's, and wherever it is lower, the vacancy costs less by as much."], "caution": "Some of these results are doubtful; see the notes after them.", "values": {"formation_energy_with_its_atom_put_in_its_element_eV": 3.26, "the_same_with_no_atom_moved_eV": 3.42, "element_as": "trigonal Se (space group P3_121)", "change_of_net_moment_muB": null}, "structure": {"cell": {"a": 8.889, "c": 4.487}, "sites": [["In", "2c", "1/3", "2/3", 0.25], ["Mo", "6h", 0.1516, -0.0339, 0.25], ["Se", "6h", -0.0701, 0.6292, 0.25]], "relaxed_in": "r²SCAN+rVV10", "starting_structure": "a calculated one from the Materials Project"}, "ground_state": {"method": "r²SCAN+rVV10", "program": "dft", "energy_above_hull_meV_per_atom": 6, "magnetic_order": "none"}, "notes_on_the_results": {"notes": ["Relaxing moves the nearest atoms: 4 Mo by 0.01 Å outwards on average. One In atom moves into the empty site and leaves its own, so the defect is an antisite beside a vacancy of In. The distances that shorten by 0.4 Å or more, to under 3.6 Å, are 1 In–Mo from 3.74 to 2.95 Å, 1 In–Mo from 4.66 to 3.11 Å, 1 In–Mo from 5.84 to 3.16 Å, 1 In–In from 4.49 to 3.07 Å and 1 In–Mo from 5.57 to 3.21 Å.", "The defect shifts the Fermi level of so small a cell, so the energy can lie 0.5 eV above a lone defect's.", "A learned potential (PET-OMat) gave DFT its first guess. It also pushed the atoms around this vacancy to look for other minima, and the lowest that it reached in that way led DFT to the form that counts. Such a search can miss a still lower one. Also relaxed: the same site from its first guess, 0.08 eV higher (its largest move is In's 0.09 Å).", "It came out with a moment of 1.0 μB, which isn't settled, since r²SCAN gives false moments to some non-magnetic metals.", "The remaining notes are on the crystal's structure and ground state.", "The crystal's relaxation moved far from the starting structure.", "The ground state's bands, in r²SCAN+rVV10, touch or overlap only slightly, and that functional can close a real gap."]}, "run_times": {"this_property": ["The learned potential PET-OMat, relaxations of a supercell with a vacancy (69 atoms, 1 defect position): 59 s on 16 vCPUs (AMD EPYC).", "r²SCAN+rVV10 relaxation in a fixed cell, 4 runs (8 k-points): from 56 s (70 atoms, 4 steps) to 3.2 min (69 atoms, spin-polarised, 7 steps) on 16 vCPUs (AMD EPYC), summing to 6.9 min.", "r²SCAN+rVV10 single point, 8 runs (69 atoms): from 74 s (8 k-points, spin-polarised) to 3.4 min (24 k-points, spin-polarised) on 16 vCPUs (AMD EPYC), summing to 13 min.", "r²SCAN+rVV10 single point, 2 runs (14 atoms): 15 s (40 k-points) and 31 s (120 k-points) on 4 vCPUs (AMD EPYC).", "Together these used 5.6 vCPU-hours.", "Its runs, timed or not, include those on the perfect crystal, but not any shared ones behind its element's energy."]}}